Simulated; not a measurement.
{"formula": "La2CuAuAl6", "space_group": "P4mm", "property": "Bader charges", "method": {"name": "r²SCAN, with Bader's analysis of the density", "program": "our DFT code", "known_error": "In our tests on over 100 crystals, our DFT code's and VASP's mean charges of an element differed by 0.01 e in the median, and by about 0.3 e at most, in perchlorates, where our DFT code's match a calculation with all the electrons."}, "notes": ["Sites are numbered by element in the order of the structure's list, and are given only where an element's atoms differ by 0.05 e or more.", "A Bader charge is not an oxidation state: in a salt it's usually smaller, and in an alloy it also counts how the atoms share the space.", "Our own script averages the atoms' charges, and gives any maximum of the density on a bond between two like atoms of a non-metal or metalloid to those atoms.", "Electrons between the atoms, as in an electride, count as an atom's unless the density has a maximum there.", "The values leave out spin–orbit coupling."], "values": {"mean_charges_e": {"La": 1.41, "Cu": -2.2, "Au": -3.07, "Al": 0.41}, "charges_of_unlike_sites_e": {"La1": 1.44, "La2": 1.37, "Al1": -0.21, "Al2": -0.11, "Al3": 0.55, "Al4": 0.84}, "mean_basin_volumes_Å3": {"La": 22.8, "Cu": 25.9, "Au": 35.1, "Al": 15.9}}, "structure": {"cell": {"a": 4.328, "c": 10.797}, "sites": [["La", "1a", 0, 0, 0], ["La", "1b", 0.5, 0.5, 0.4919], ["Cu", "1a", 0, 0, 0.3568], ["Au", "1b", 0.5, 0.5, 0.8604], ["Al", "1a", 0, 0, 0.5816], ["Al", "1b", 0.5, 0.5, 0.0936], ["Al", "2c", 0.5, 0, 0.2451], ["Al", "2c", 0.5, 0, 0.7344]], "relaxed_in": "r²SCAN", "starting_structure": "a calculated one from the Materials Project"}, "ground_state": {"method": "r²SCAN", "program": "our DFT code", "energy_above_hull_meV_per_atom": 2, "magnetic_order": "none"}, "run_times": {"this_property": ["Our DFT code, r²SCAN single point with Bader charges (10 atoms, 432 k-points): 31 s on 4 vCPUs (AMD EPYC)."]}}